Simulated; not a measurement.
{"reaction": "SnMe3(NH2) → SnMe3 + NH2", "what": "Loss of NH2 from amidotrimethyltin as a radical, in the gas", "ligands": {"Me": "methyl", "NH2": "amido"}, "about": "Each species is calculated as one uncharged molecule in vacuum, in its lowest form found, whatever its form in a real solid, liquid or vapour. Molecules are chosen to fill series, and some have never been made.", "series": ["Loss of NH2 from MMe3(NH2) as a radical, in the gas", "Loss of X from SnMe3X as a radical, in the gas", "Loss of NH2 from Sn(NH2)Z3 as a radical, in the gas", "Loss of NH2 from Sn(NH2)ₙMe₄₋ₙ as a radical, in the gas"], "method": {"program": "The DFT code, in Gaussian basis sets, with all electrons and scalar relativity (X2C).", "structures": "Shapes, conformers and spins were searched with the learned potential OrbMol-v2. The lowest few of each spin were then relaxed in PBE0-D3(BJ), which also gave the harmonic vibrations. That used x2c-TZVPPall on C and H, and the energies' basis on other atoms.", "energies": "Single points on those structures, each with a search for lower electronic states, in x2c-TZVPPall (quadruple zeta from K on) with added diffuse functions, and with no counterpoise correction. Open shells are unrestricted, and so is a singlet where that lowers it. Each species has the spin that is lowest in ωB97M-V, which is the main method. ωB97M(2) is a double hybrid.", "CCSD(T)": "On restricted Hartree–Fock orbitals, in x2c-TZVPPall, plus MP2's change on going to x2c-QZVPPall with added diffuse functions. Hf to Hg instead have cc-pwCVTZ-PP and cc-pwCVQZ-PP, with core potentials. The valence is correlated, with any shells just under it, and the rest is frozen. It isn't extrapolated to a complete basis.", "thermal_terms": "An ideal gas at 1 bar, of rigid rotors with PBE0-D3(BJ)'s unscaled harmonic vibrations. The entropy of modes under about 100 cm⁻¹ is damped by Grimme's formula. Only one conformer counts, so entropies and free energies of floppy molecules are rough. All the methods share these terms, and the spin–orbit shift.", "charges_and_bond_orders": "Intrinsic charges and spin populations come from the DFT code's own form of intrinsic atomic orbitals, and bond orders are Wiberg–Mayer indices in similar orbitals.", "spin_orbit_coupling": "Its shift is that of self-consistent two-component PBE0, in a triple-zeta basis with spin–orbit core potentials on heavy atoms. A light degenerate radical has its first-order lowering instead, and a free F, Cl or Br atom has its hydride's shift plus that lowering (an atom's from the DFT code's built-in PBE atom)."}, "check_against_measurements": "This reaction counts as unchecked, as the check had too few cases like it. On 36 measured main-group bond enthalpies (nearly all to H, halogens or alkyls, and none of them to Ga or In), ωB97M-V is off by a mean of 10 kJ/mol (3.1%), and passes the marks that were set beforehand.", "check_of_the_search": "Of 139 random reactions that were searched again, with 2.5 times the effort and other random starts, 0 of 263 species and 2 of 32 saddles came out over 4 kJ/mol lower. The largest fall in a barrier was 41 kJ/mol (13%). The reaction enthalpies moved by a mean of 0.1 kJ/mol (0.04%). That leaves out 1 whose repeat hadn't ended.", "products_less_reactants": {"enthalpy_at_298_K_kJ_per_mol": {"ωB97M-V": 324.4, "PBE0-D3(BJ)": 312.5, "r²SCAN-D4": 301.5, "ωB97M(2)": 330.4, "CCSD(T)": 325.5}, "agreement": "The 5 values agree on its sign. They span 29 kJ/mol, or 9% of ωB97M-V's.", "its_parts_kJ_per_mol": {"ωB97M-V electronic energy": 338.9, "spin–orbit shift": -0.4, "PBE0-D3(BJ) zero-point energy": -17.9, "heating to 298 K": 3.8}, "PBE0-D3(BJ)_entropy_at_298_K_J_per_mol_K": 148, "ωB97M-V_Gibbs_energy_at_1_bar_kJ_per_mol": {"298 K": 280, "500 K": 250, "700 K": 220}, "D3(BJ)_dispersion's_part_of_PBE0's_value_kJ_per_mol": 5.8}, "the_broken_bond_in_PBE0-D3(BJ)": {"ligand": "NH2", "distances_Å": {"Sn–N": 2.046}, "bond_order": 0.83, "relaxed_force_constant_N_per_m": 249, "ligand's_intrinsic_charge_e": -0.41, "ligand's_Bader_charge_e": -0.57, "electronic_energy_to_part_the_unrelaxed_fragments_kJ_per_mol": 331, "their_relaxation_afterwards_kJ_per_mol": {"the rest": -4, "the ligand": -1}}, "ceilings_on_the_rate": {"method": "A rough ceiling, as no path was searched: the equilibrium constant, times the rate at which the two products would rejoin if every collision of hard spheres 5 Å across did so, and at most kT/h. A barrier to rejoining, a change of spin or the need to line up makes the real rate lower, perhaps by powers of ten. It's the forward rate alone, in the high-pressure limit, so a small molecule at a reactor's pressure can be far slower, and a surface far faster. The rates aren't checked against measurements, and an error of 10 kJ/mol changes one 8-fold at 300 °C. The methods share their entropies, whose error can be tenfold too, and isn't in the spread.", "200 °C": {"log10_of_the_rate_per_s": {"ωB97M-V": -18.0, "PBE0-D3(BJ)": -16.7, "r²SCAN-D4": -15.5, "ωB97M(2)": -18.7, "CCSD(T)": -18.2}, "spread_across_methods_in_powers_of_ten": 3.2, "in_ωB97M-V": {"set_by": "the products' parting", "ΔH_kJ_per_mol": 324, "log10_of_the_prefactor_of_exp(−ΔH/RT)_per_s": 17.7}}, "300 °C": {"log10_of_the_rate_per_s": {"ωB97M-V": -11.8, "PBE0-D3(BJ)": -10.7, "r²SCAN-D4": -9.7, "ωB97M(2)": -12.4, "CCSD(T)": -11.9}, "spread_across_methods_in_powers_of_ten": 2.6, "in_ωB97M-V": {"set_by": "the products' parting", "ΔH_kJ_per_mol": 323, "log10_of_the_prefactor_of_exp(−ΔH/RT)_per_s": 17.6}}, "400 °C": {"log10_of_the_rate_per_s": {"ωB97M-V": -7.5, "PBE0-D3(BJ)": -6.5, "r²SCAN-D4": -5.7, "ωB97M(2)": -7.9, "CCSD(T)": -7.5}, "spread_across_methods_in_powers_of_ten": 2.2, "in_ωB97M-V": {"set_by": "the products' parting", "ΔH_kJ_per_mol": 322, "log10_of_the_prefactor_of_exp(−ΔH/RT)_per_s": 17.5}}}, "species": [{"species": "SnMe3(NH2)", "name": "amidotrimethyltin", "formula": "C3H11NSn", "spin": "singlet", "starts_relaxed": {"by the learned potential": 24, "by DFT, until clearly higher": 2}, "in_PBE0-D3(BJ)": {"bonds_to_the_centre": [{"ligand": "Me", "count": 2, "distances_Å": {"Sn–C": 2.141}, "bond_order": 0.87, "relaxed_force_constant_N_per_m": 217, "ligand's_intrinsic_charge_e": -0.29}, {"ligand": "Me", "count": 1, "distances_Å": {"Sn–C": 2.152}, "bond_order": 0.83, "relaxed_force_constant_N_per_m": 207, "ligand's_intrinsic_charge_e": -0.31}, {"ligand": "NH2", "count": 1, "distances_Å": {"Sn–N": 2.046}, "bond_order": 0.83, "relaxed_force_constant_N_per_m": 249, "ligand's_intrinsic_charge_e": -0.41}], "angles_degrees": {"C–Sn–C": [111, 113], "C–Sn–N": [105, 112]}, "centre's_charge_e": {"intrinsic": 1.3, "Bader": 1.75}, "dipole_moment_D": 1.19, "highest_filled_level_eV": -6.73, "orbital_gap_eV": 6.27, "zero_point_energy_kJ_per_mol": 348.6, "entropy_at_298_K_J_per_mol_K": 420, "strongest_harmonic_infrared_bands_[cm⁻¹,km/mol]": [[532, 184], [780, 138], [835, 32], [3059, 33], [3153, 32]], "atoms_Å": "Sn 0.000 0.000 0.000; C 0.367 1.471 -1.511; H 0.462 0.984 -2.481; H 1.290 2.010 -1.297; H -0.452 2.190 -1.555; C -0.080 0.906 1.950; H -0.915 1.604 2.012; H -0.208 0.139 2.715; H 0.844 1.448 2.150; C -1.759 -1.159 -0.374; H -1.886 -1.914 0.402; H -1.671 -1.658 -1.338; H -2.643 -0.521 -0.384; N 1.546 -1.328 -0.176; H 1.491 -2.108 0.465; H 2.459 -0.909 -0.049"}}, {"species": "SnMe3", "name": "trimethyltin", "formula": "C3H9Sn", "spin": "doublet", "⟨S²⟩_in_ωB97M-V": 0.752, "starts_relaxed": {"by the learned potential": 16, "by DFT, until clearly higher": 1}, "in_PBE0-D3(BJ)": {"bonds_to_the_centre": [{"ligand": "Me", "count": 3, "distances_Å": {"Sn–C": 2.164}, "bond_order": 0.91, "relaxed_force_constant_N_per_m": 194, "ligand's_intrinsic_charge_e": -0.28}], "angles_degrees": {"C–Sn–C": [108]}, "centre's_charge_e": {"intrinsic": 0.84, "Bader": 1.14}, "centre's_intrinsic_spin_population": 0.81, "dipole_moment_D": 0.38, "highest_filled_level_eV": -5.3, "orbital_gap_eV": 2.93, "zero_point_energy_kJ_per_mol": 280.2, "entropy_at_298_K_J_per_mol_K": 373, "strongest_harmonic_infrared_bands_[cm⁻¹,km/mol]": [[513, 70], [776, 134], [3052, 39], [3145, 23], [3166, 16]], "atoms_Å": "Sn 0.000 0.000 0.000; C 1.465 -0.328 1.559; H 2.473 -0.183 1.174; H 1.284 0.391 2.361; H 1.377 -1.337 1.961; C -1.965 -0.223 0.880; H -2.063 0.494 1.698; H -2.096 -1.230 1.273; H -2.740 -0.026 0.140; C 0.196 2.050 -0.667; H -0.552 2.279 -1.426; H 0.046 2.709 0.191; H 1.188 2.225 -1.080"}}, {"species": "NH2", "name": "aminyl radical", "formula": "H2N", "smiles": "[NH2]", "spin": "doublet", "⟨S²⟩_in_ωB97M-V": 0.753}], "run_times": ["search over shapes, conformers and spins, with the learned potential OrbMol-v2, 3 runs (3 to 16 atoms): 13 to 71 s each on 4 vCPUs (AMD EPYC).", "PBE0-D3(BJ) relaxations and vibrations, in the DFT code (16 atoms): 135 s on 8 vCPUs (AMD EPYC).", "single points in four functionals, with PBE0's charges and bond orders, in the DFT code (16 atoms): 67 s on 8 vCPUs (AMD EPYC).", "PBE0-D3(BJ) relaxations and vibrations, in the DFT code, 2 runs (3 to 13 atoms): 11 to 248 s each on 4 vCPUs (AMD EPYC).", "single points in four functionals, with PBE0's charges and bond orders, in the DFT code, 2 runs (3 to 13 atoms): 13 to 102 s each on 4 vCPUs (AMD EPYC).", "PBE0 single points without and with spin–orbit coupling, in the DFT code, 3 runs (3 to 16 atoms): 6 to 35 s each on 4 vCPUs (AMD EPYC).", "CCSD(T) in a triple-zeta basis, and MP2 in a quadruple-zeta one, in the DFT code, 2 runs (13 to 16 atoms): 81 to 183 s each on 16 vCPUs (AMD EPYC).", "CCSD(T) in a triple-zeta basis, and MP2 in a quadruple-zeta one, in the DFT code (3 atoms): 6 s on 4 vCPUs (AMD EPYC).", "PBE0-D3(BJ) single points of the two unrelaxed fragments, in the DFT code (13 atoms): 8 s on 4 vCPUs (AMD EPYC)."]}